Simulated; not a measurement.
{"formula": "CuRhS2", "space_group": "P2_1/m", "property": "elastic stiffness", "method": {"name": "r²SCAN, from the stresses under strains of about 1% with the atoms relaxed, at 0 K", "program": "dft", "known_error": "In our tests of r²SCAN on semiconductors and insulators without moments, the bulk modulus was typically 6% from the measured one (167 crystals), and the shear modulus 4%, mostly too high (57)."}, "notes": ["The constants are the independent ones, in Voigt's notation, with x along a and y in the plane of a and b.", "The first three moduli are a polycrystal's, as Hill's means of Reuss's and Voigt's bounds, and they give the sound speeds and the Debye temperature. The hydrostatic bulk modulus is a single crystal's, in the limit of zero pressure. The minimum conductivity is Cahill's estimate of what vibrations alone would carry in the same solid fully disordered, at high temperature, and isn't the crystal's.", "An elastically stable crystal can still have unstable vibrations.", "The remaining notes are on the crystal's structure and ground state.", "r²SCAN puts Cu's and Ag's filled d levels too high, so such a compound's gap is typically 0.6 to 1.1 eV too narrow, and can close."], "caution": "Some of these results are doubtful; see the notes after them.", "values": {"bulk_modulus_GPa": 105, "shear_modulus_GPa": 28.2, "young_modulus_GPa": 77.7, "poisson_ratio": 0.38, "elastically_stable": true, "elastic_constants_GPa": {"C11": 151, "C12": 60.0, "C13": 78.5, "C22": 146, "C23": 75.9, "C33": 264, "C44": 10.4, "C55": 11.0, "C66": 44.7, "C15": 1.1, "C25": -1.5, "C35": -1.0, "C46": -1.5}, "density_g_per_cm3": 5.31, "hydrostatic_bulk_modulus_GPa": 101, "bulk_modulus_bounds_GPa": [101, 110], "shear_modulus_bounds_GPa": [20.2, 36.3], "universal_anisotropy_index": 4.1, "bulk_over_shear_modulus": 3.73, "young_moduli_along_x_y_z_GPa": [116, 112, 207], "linear_compressibilities_along_x_y_z_per_TPa": [4.17, 4.5, 1.25], "longitudinal_sound_speed_km_per_s": 5.19, "transverse_sound_speed_km_per_s": 2.31, "mean_sound_speed_km_per_s": 2.6, "debye_temperature_K": 295, "minimum_lattice_thermal_conductivity_W_per_m_K": 0.79}, "structure": {"cell": {"a": 6.137, "b": 3.543, "c": 6.939, "beta": 107.12}, "sites": [["Cu", "2e", 0.1854, 0.25, 0.003], ["Rh", "2e", 0.7501, 0.25, 0.4913], ["S", "2e", 0.1352, 0.25, 0.684], ["S", "2e", 0.3475, 0.25, 0.3221]], "relaxed_in": "r²SCAN", "starting_structure": "a calculated one from the Alexandria database"}, "ground_state": {"method": "r²SCAN", "program": "dft", "energy_above_hull_meV_per_atom": 44, "magnetic_order": "none"}, "notes_on_the_results": {"notes": ["The crystal is so anisotropic that its polycrystal's shear modulus, and what follows from that, is only a rough guide."]}, "run_times": {"this_property": ["r²SCAN relaxation in a fixed cell for the elastic constants, 9 runs (8 atoms, 360 k-points): from 10 s (4 steps) to 21 s (5 steps) on 16 vCPUs, summing to 2.2 min.", "r²SCAN single point for the elastic constants (8 atoms, 360 k-points): 16 s on 4 vCPUs (Intel Xeon).", "Together these used 37 vCPU-minutes."]}}